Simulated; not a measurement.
{"material": "amorphous SiO₂/largely crystalline HfO₂ with an oxide layer of 50% Ho and 50% W", "family": "dipole layers between amorphous silica and largely crystalline hafnia", "design": {"dopant": "W", "codopant": "Ho", "share": 50}, "added_cations_1e14_per_cm2": {"Ho": 3.63, "W": 3.63}, "method": "Learned potentials made this structure. NEP89 quenched the two films, and PET-MAD relaxed them, and then, with every mass set to 25 u, melted the middle of the stack at 5000 K, held it at 3200 K for 4.5 ps, cooled it to 1400 K in 9 ps and then to 100 K, and relaxed it. r²SCAN in our DFT code at 500 eV (PAW, Γ point, dipole correction) then relaxed it for up to 12 steps, towards 0.12 eV/Å. Atoms tagged 0 stayed where the potentials put them, and those tagged 2 moved as one body. The undoped stacks' and crystalline oxides' values were calculated beforehand in our DFT code, with the same PAW files. A threshold shift is the vacuum step of a blank, which is the same stack with a layer of HfO₂, less this stack's. The learned potential is poor for open 4f shells, so it melted Y in place of Ho, and only the DFT relaxation tells the two apart. There Ho is trivalent, with its 4f electrons held in the core, so their levels are left out of the gap.", "check_against_measurements": "This method missed its check: for six elements, differences between mean shifts were 0.32 V off, where 0.25 was allowed and predicting no change gives 0.44. That supports a large change's direction, and not its size. The other quantities are unchecked. No measured shift was compared for Ho. No measured shift was compared for W.", "limits": "There is no silicon channel, gate metal or fixed charge, and the layer was put at the interface by hand. The potentials have no explicit long-range electrostatics. PET-MAD's energies favour large dipoles more than r²SCAN's do, so it probably exaggerates differences between layers. The slab's free faces can set its gap. The melt's height is fixed by an assumed volume for each oxide, which the added thickness mostly repeats.", "note": "This is one small glass. Its step scatters from glass to glass by 0.6 to 1.2 V, depending on the layer, so only the mean of many is a prediction. A state's shares are as our DFT code divides it among the atoms, and another division would give other shares.", "caution": "Some of these results are doubtful; see the notes after them.", "zero_of_the_shifts": "The blank only adds HfO₂ to HfO₂, which should shift nothing, yet its vacuum step lies 0.26 ± 0.05 V from that of the stack with no layer, for an unknown cause. So the zero of these shifts is unsure by about that much, and those from the blank were mostly more negative than the measured ones. This layer's mean shift is negative from the blank and positive from the stack with no layer, so the calculation doesn't show which way it moves a threshold.", "threshold_shift_of_all_cells_V": {"mean": -0.226, "standard_error": 0.082, "cells": 126, "mean_from_the_stack_with_no_layer": 0.037}, "r2SCAN": {"vacuum_step_hafnia_less_silica_eV": -0.384, "slab_gap_eV": 2.783, "highest_filled_state_shares": {"O": 0.95, "Si": 0.0, "Hf": 0.05, "Ho": 0.0, "W": 0.0}, "lowest_empty_state_shares": {"O": 0.41, "Si": 0.0, "Hf": 0.07, "Ho": 0.0, "W": 0.52}, "threshold_shift_V": -1.293, "largest_force_left_eV_per_angstrom": 0.118, "dopants": {"Ho": {"effective_coordination_number": 4.87, "oxygen_bond_angstrom": 2.221, "share_of_its_oxygens_on_Si": 0.33, "share_of_its_oxygens_on_Hf": 0.72}, "W": {"effective_coordination_number": 4.1, "oxygen_bond_angstrom": 1.805, "share_of_its_oxygens_on_Si": 0.12, "share_of_its_oxygens_on_Hf": 0.65}}, "Si_O_Si_bridges": 44, "oxygens_on_one_Si": 8, "O_O_bonds": 0}, "structure_from_the_learned_potentials": {"cell_angstrom": [10.5, 10.5, 30.0], "elements": "O O O O Si O O Si Si Si O O Si O O O O Si Si O O O O O Si Si O Si O O O O O Si Si Si O Si Si Si Si O O O O O O Si O O O O O O O O O O Si Si Si O O Si O O Si O O O Si O O O Hf O O Hf O O O Hf O O Hf O Hf Hf O O O O Hf Hf Hf O O O Hf Hf O O O O O O O Hf Hf Hf Hf O O Hf Hf O O O O Hf O O Hf Hf O Hf O Hf O O O Hf O O O O O O Hf O O O O O O O O Ho O O O O Ho O O W O O O Ho O O O O O W Ho W O W", "tags": "01001011111001110110111010011010100000000111001001101010000100000110111021211212122221222112111221122222221111111222111112112112121212122222121111111111111111111111111111", "positions_angstrom": [[6.782, 2.084, 7.477], [9.567, 7.806, 10.59], [2.41, 1.189, 8.274], [6.141, 0.869, 5.237], [1.617, 8.609, 13.208], [6.708, 7.78, 6.506], [4.36, 4.894, 12.59], [9.107, 0.834, 11.83], [0.166, 4.424, 9.572], [5.706, 8.932, 11.396], [2.877, 1.103, 10.641], [4.824, 8.987, 5.358], [7.979, 6.825, 6.924], [5.327, 2.462, 12.135], [4.618, 5.978, 10.021], [0.804, 5.634, 10.503], [10.348, 5.186, 8.159], [2.751, 9.976, 10.674], [8.122, 7.553, 9.819], [9.706, 1.882, 7.88], [4.157, 9.058, 10.774], [6.835, 8.194, 15.34], [7.633, 6.065, 10.209], [5.014, 4.557, 7.674], [6.243, 1.354, 11.407], [10.426, 5.354, 6.544], [1.465, 5.712, 6.092], [8.274, 4.994, 11.235], [2.063, 9.278, 9.393], [2.702, 5.34, 8.37], [9.256, 4.025, 10.338], [10.083, 3.88, 5.987], [10.13, 1.755, 12.792], [9.359, 0.531, 8.714], [7.016, 2.098, 5.864], [4.957, 0.007, 5.965], [5.346, 5.989, 5.416], [6.513, 0.741, 8.334], [1.21, 9.049, 7.998], [5.143, 7.518, 6.025], [9.977, 2.309, 6.333], [6.89, 8.536, 10.322], [8.858, 9.984, 12.634], [3.108, 0.944, 16.637], [9.336, 6.486, 6.048], [7.905, 10.429, 8.353], [5.986, 10.384, 12.017], [2.366, 6.455, 7.242], [0.948, 1.643, 5.998], [7.768, 1.743, 11.736], [6.02, 1.198, 9.804], [7.331, 5.355, 7.113], [1.136, 7.28, 12.31], [8.602, 1.874, 5.524], [3.75, 3.371, 9.57], [1.222, 7.476, 7.788], [6.362, 3.542, 5.464], [3.753, 7.246, 6.888], [2.174, 0.802, 6.678], [5.635, 3.95, 12.726], [5.979, 4.816, 6.394], [10.334, 9.829, 8.273], [5.356, 10.391, 7.563], [4.13, 4.898, 8.99], [1.809, 9.721, 6.65], [4.06, 8.946, 16.336], [2.561, 2.266, 9.51], [3.577, 0.885, 5.858], [9.633, 0.74, 10.298], [1.16, 3.133, 9.606], [10.431, 6.682, 11.402], [8.545, 7.534, 8.243], [7.679, 5.572, 22.936], [5.078, 10.392, 14.537], [2.427, 6.691, 23.233], [7.588, 9.464, 19.115], [4.093, 7.039, 19.062], [9.429, 1.439, 23.234], [10.176, 9.799, 19.939], [7.677, 8.098, 22.744], [9.592, 1.724, 20.969], [4.177, 4.107, 24.333], [4.169, 2.85, 22.75], [5.927, 8.063, 24.696], [2.427, 1.442, 23.234], [3.739, 4.602, 19.646], [5.929, 6.689, 23.228], [4.176, 9.356, 24.331], [2.43, 5.257, 24.763], [9.267, 7.291, 21.037], [4.639, 1.798, 18.867], [0.674, 8.097, 22.747], [7.436, 8.049, 20.607], [5.911, 0.322, 19.457], [0.986, 0.97, 20.318], [5.93, 5.255, 24.756], [0.675, 2.848, 22.752], [5.935, 1.552, 21.117], [7.177, 8.417, 17.34], [5.928, 1.44, 23.233], [9.428, 2.812, 24.704], [2.425, 8.064, 24.702], [5.927, 0.004, 24.759], [2.428, 0.006, 24.76], [4.177, 0.325, 22.941], [7.677, 2.848, 22.749], [8.597, 4.247, 19.56], [1.752, 2.602, 17.424], [7.734, 2.751, 20.595], [2.286, 5.92, 19.139], [3.955, 8.448, 20.619], [0.974, 0.66, 18.174], [3.065, 8.037, 13.686], [0.677, 9.353, 24.331], [7.678, 9.352, 24.33], [9.428, 0.002, 24.761], [2.698, 1.426, 21.243], [1.951, 2.642, 19.385], [4.234, 9.698, 19.025], [4.863, 8.162, 14.711], [5.91, 6.746, 21.079], [7.678, 0.323, 22.942], [0.575, 8.101, 20.504], [5.586, 5.573, 19.4], [9.427, 8.061, 24.699], [4.075, 2.757, 20.447], [5.415, 2.232, 16.061], [7.679, 4.106, 24.329], [7.021, 6.984, 18.762], [9.426, 5.255, 24.758], [5.821, 9.334, 20.933], [0.678, 4.104, 24.336], [6.196, 10.328, 17.22], [5.926, 2.815, 24.701], [2.38, 6.937, 21.044], [0.678, 0.321, 22.941], [0.68, 5.57, 22.942], [2.426, 2.814, 24.706], [9.43, 6.689, 23.229], [4.169, 8.1, 22.747], [1.401, 7.713, 18.604], [4.177, 5.574, 22.942], [5.805, 4.742, 17.419], [4.662, 6.146, 15.375], [1.424, 4.688, 17.714], [0.568, 8.964, 14.338], [10.148, 2.889, 17.741], [2.48, 9.466, 17.825], [6.038, 3.956, 20.442], [5.915, 3.95, 14.357], [9.31, 5.824, 12.227], [9.101, 0.83, 15.472], [9.2, 0.382, 18.151], [2.141, 9.524, 20.517], [1.021, 2.412, 15.376], [4.846, 0.575, 16.161], [1.909, 9.717, 12.048], [8.942, 9.029, 16.876], [5.487, 7.842, 12.587], [8.943, 9.21, 14.618], [9.292, 5.759, 17.349], [7.057, 4.388, 12.067], [0.383, 5.592, 19.818], [3.363, 3.788, 16.277], [7.56, 1.573, 19.009], [9.997, 4.658, 18.447], [3.64, 6.643, 11.771], [4.959, 4.423, 15.887], [9.039, 3.608, 14.737], [9.948, 2.178, 14.593]]}, "structure_after_r2SCAN": {"cell_angstrom": [10.5, 10.5, 30.0], "elements": "O O O O Si O O Si Si Si O O Si O O O O Si Si O O O O O Si Si O Si O O O O O Si Si Si O Si Si Si Si O O O O O O Si O O O O O O O O O O Si Si Si O O Si O O Si O O O Si O O O Hf O O Hf O O O Hf O O Hf O Hf Hf O O O O Hf Hf Hf O O O Hf Hf O O O O O O O Hf Hf Hf Hf O O Hf Hf O O O O Hf O O Hf Hf O Hf O Hf O O O Hf O O O O O O Hf O O O O O O O O Ho O O O O Ho O O W O O O Ho O O O O O W Ho W O W", "tags": "01001011111001110110111010011010100000000111001001101010000100000110111021211212122221222112111221122222221111111222111112112112121212122222121111111111111111111111111111", "positions_angstrom": [[6.782, 2.084, 7.477], [9.635, 7.77, 10.579], [2.41, 1.189, 8.274], [6.141, 0.869, 5.237], [1.755, 8.524, 13.201], [6.708, 7.78, 6.506], [4.426, 4.824, 12.601], [9.179, 0.833, 11.821], [0.199, 4.4, 9.554], [5.755, 8.894, 11.35], [2.903, 1.079, 10.632], [4.824, 8.987, 5.358], [7.979, 6.825, 6.924], [5.358, 2.403, 12.101], [4.633, 5.976, 10.013], [0.849, 5.595, 10.481], [10.348, 5.186, 8.159], [2.817, 9.944, 10.65], [8.18, 7.538, 9.822], [9.706, 1.882, 7.88], [4.236, 9.057, 10.69], [7.045, 8.103, 15.23], [7.693, 6.051, 10.188], [5.014, 4.557, 7.674], [6.3, 1.3, 11.409], [10.426, 5.354, 6.544], [1.465, 5.712, 6.092], [8.329, 4.962, 11.194], [2.081, 9.271, 9.38], [2.702, 5.34, 8.37], [9.294, 3.983, 10.303], [10.083, 3.88, 5.987], [10.233, 1.753, 12.728], [9.359, 0.531, 8.714], [7.016, 2.098, 5.864], [4.957, 0.007, 5.965], [5.346, 5.989, 5.416], [6.513, 0.741, 8.334], [1.21, 9.049, 7.998], [5.143, 7.518, 6.025], [9.977, 2.309, 6.333], [6.958, 8.525, 10.297], [8.971, 9.96, 12.586], [3.38, 0.824, 16.558], [9.336, 6.486, 6.048], [7.905, 10.429, 8.353], [6.051, 10.326, 11.999], [2.366, 6.455, 7.242], [0.948, 1.643, 5.998], [7.814, 1.706, 11.762], [6.043, 1.182, 9.807], [7.331, 5.355, 7.113], [1.224, 7.22, 12.288], [8.602, 1.874, 5.524], [3.764, 3.366, 9.564], [1.222, 7.476, 7.788], [6.362, 3.542, 5.464], [3.753, 7.246, 6.888], [2.174, 0.802, 6.678], [5.711, 3.884, 12.668], [5.979, 4.816, 6.394], [10.334, 9.829, 8.273], [5.356, 10.391, 7.563], [4.13, 4.898, 8.99], [1.809, 9.721, 6.65], [4.303, 8.805, 16.302], [2.585, 2.249, 9.515], [3.577, 0.885, 5.858], [9.666, 0.762, 10.278], [1.187, 3.112, 9.588], [10.5, 6.644, 11.392], [8.545, 7.534, 8.243], [8.036, 5.428, 22.778], [5.251, 10.262, 14.48], [2.784, 6.547, 23.075], [7.93, 9.328, 18.978], [4.449, 6.875, 18.914], [9.786, 1.295, 23.076], [10.514, 9.632, 19.799], [8.034, 7.954, 22.586], [9.92, 1.574, 20.811], [4.534, 3.963, 24.175], [4.526, 2.706, 22.592], [6.285, 7.919, 24.538], [2.784, 1.298, 23.076], [4.088, 4.437, 19.47], [6.286, 6.545, 23.07], [4.534, 9.212, 24.172], [2.787, 5.113, 24.604], [9.611, 7.137, 20.878], [4.962, 1.634, 18.724], [1.032, 7.953, 22.588], [7.791, 7.907, 20.462], [6.256, 0.178, 19.33], [1.31, 0.846, 20.201], [6.288, 5.111, 24.598], [1.033, 2.704, 22.593], [6.284, 1.414, 20.965], [7.454, 8.291, 17.224], [6.286, 1.296, 23.074], [9.786, 2.668, 24.546], [2.782, 7.92, 24.544], [6.285, -0.14, 24.601], [2.786, -0.138, 24.602], [4.534, 0.181, 22.782], [8.034, 2.703, 22.59], [8.93, 4.148, 19.465], [2.026, 2.475, 17.308], [8.078, 2.615, 20.446], [2.636, 5.772, 18.982], [4.33, 8.283, 20.471], [1.26, 0.542, 18.058], [3.189, 7.915, 13.678], [1.035, 9.209, 24.173], [8.036, 9.208, 24.171], [9.786, -0.142, 24.603], [3.056, 1.27, 21.076], [2.225, 2.524, 19.261], [4.615, 9.523, 18.886], [5.038, 8.037, 14.687], [6.258, 6.607, 20.932], [8.036, 0.179, 22.784], [0.92, 7.926, 20.35], [5.933, 5.426, 19.273], [9.784, 7.917, 24.541], [4.433, 2.616, 20.306], [5.709, 2.123, 15.969], [8.037, 3.962, 24.171], [7.345, 6.85, 18.622], [9.784, 5.111, 24.6], [6.186, 9.19, 20.806], [1.036, 3.96, 24.177], [6.49, 10.2, 17.094], [6.284, 2.671, 24.542], [2.744, 6.792, 20.887], [1.036, 0.177, 22.783], [1.037, 5.426, 22.784], [2.784, 2.67, 24.548], [9.787, 6.544, 23.071], [4.526, 7.956, 22.588], [1.751, 7.557, 18.441], [4.534, 5.43, 22.783], [6.175, 4.582, 17.305], [4.921, 6.015, 15.324], [1.72, 4.562, 17.576], [0.708, 8.905, 14.314], [10.432, 2.789, 17.612], [2.769, 9.36, 17.815], [6.369, 3.806, 20.307], [6.125, 3.837, 14.253], [9.365, 5.781, 12.197], [9.332, 0.746, 15.406], [9.523, 0.215, 18.057], [2.498, 9.368, 20.286], [1.272, 2.331, 15.249], [5.116, 0.479, 16.097], [2.047, 9.64, 12.05], [9.204, 8.917, 16.749], [5.542, 7.766, 12.501], [9.109, 9.158, 14.545], [9.605, 5.649, 17.225], [7.09, 4.331, 11.95], [0.737, 5.482, 19.68], [3.662, 3.647, 16.236], [7.903, 1.434, 18.867], [10.314, 4.549, 18.322], [3.719, 6.57, 11.807], [5.244, 4.29, 15.824], [9.243, 3.545, 14.769], [10.152, 2.123, 14.555]]}, "notes_on_the_results": {"known_limit": "Where our DFT code holds a lanthanide's 4f shell in the core, it uses pslibrary's PAW files with an added f projector. That projector was set by agreement with VASP, so a repeat in VASP isn't wholly independent. "}, "run_times": ["melt and quench of 2 cells with the learned potential PET-MAD, 64 runs (170 atoms): 2,266 to 6,085 s each on 4 vCPUs (AMD EPYC, Intel Xeon).", "r²SCAN relaxation in our DFT code, 127 runs (170 atoms): 151 to 2,371 s each on 16 vCPUs (AMD EPYC, Intel Xeon).", "HSE06 single point in our DFT code, 4 runs (170 atoms): 523 to 592 s each on 16 vCPUs (AMD EPYC)."]}